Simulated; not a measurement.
{"formula": "Ni2FeO2(BO3)", "space_group": "Pbam", "property": "infrared spectrum", "method": {"name": "r²SCAN+U (U = 2.4 eV on Ni and 2.5 eV on Fe), from the harmonic vibrations at Γ and the Born charges, with those charges from Berry phases, and with the electronic permittivity in HSE06", "program": "dft", "known_error": "In our tests of r²SCAN on 200 measured infrared and Raman lines of 41 crystals, half of the frequencies were within 1.6% and nine in ten within 7%, soft ones worst, but no intensity was compared with a measurement; none of those tests was on a magnet."}, "notes": ["By symmetry, the optical modes are 16Ag + 16B1g + 8B2g + 8B3g, seen in Raman spectra alone; 9B1u + 19B2u + 19B3u, seen in infrared spectra alone; and 10Au, seen in neither.", "Only a few kinds of bond are examined in naming a mode's motion, so it may also stretch others.", "The lines are at their harmonic, transverse frequencies. Stability away from Γ wasn't calculated. Intensities are areas, averaged over directions and for a mole of the formula as it's written. A relative one has the largest as 100, and is null where symmetry forbids the line. Brackets give the direction of the field that is absorbed. Only the main shares of the kinetic energy are given.", "The remaining notes are on the crystal's structure and ground state.", "In our tests on oxides, the gap in r²SCAN with a U missed measured ones by 0.5 eV on average, and was about as often too wide as too narrow.", "r²SCAN+U can choose the wrong magnetic order, or give one to a crystal that really has none."], "caution": "Some of these results are doubtful; see the notes after them.", "values": {"infrared_active_lines": 47, "strongest_line_cm-1": 1220, "its_intensity_km_per_mol": 1495, "total_intensity_km_per_mol": 7236, "highest_polar_longitudinal_frequency_cm-1": 1338, "lines": [{"frequency_cm-1": 71, "symmetry": "Au", "relative_intensity": null, "raman_active": false, "kinetic_energy": "Ni 47%, O 27%, Fe 26%"}, {"frequency_cm-1": 90, "symmetry": "B2g", "relative_intensity": null, "raman_active": true, "kinetic_energy": "Fe 37%, Ni 37%, O 24%"}, {"frequency_cm-1": 101, "symmetry": "Au", "relative_intensity": null, "raman_active": false, "kinetic_energy": "Ni 62%, O 25%"}, {"frequency_cm-1": 121, "symmetry": "B2u (∥ b)", "relative_intensity": 0, "raman_active": false, "kinetic_energy": "Ni 47%, Fe 29%, O 23%"}, {"frequency_cm-1": 122, "symmetry": "B1u (∥ c)", "relative_intensity": 1, "raman_active": false, "kinetic_energy": "Ni 68%, O 21%"}, {"frequency_cm-1": 124, "symmetry": "B3g", "relative_intensity": null, "raman_active": true, "kinetic_energy": "Fe 64%, O 19%, Ni 17%"}, {"frequency_cm-1": 126, "symmetry": "B3g", "relative_intensity": null, "raman_active": true, "kinetic_energy": "Ni 60%, O 20%, Fe 20%"}, {"frequency_cm-1": 128, "symmetry": "Ag", "relative_intensity": null, "raman_active": true, "kinetic_energy": "Ni 53%, O 24%, Fe 20%"}, {"frequency_cm-1": 144, "symmetry": "B3u (∥ a)", "relative_intensity": 0, "raman_active": false, "kinetic_energy": "Ni 80%, O 15%"}, {"frequency_cm-1": 148, "symmetry": "B2u (∥ b)", "relative_intensity": 0, "raman_active": false, "kinetic_energy": "Ni 61%, Fe 30%"}, {"frequency_cm-1": 148, "symmetry": "B2g", "relative_intensity": null, "raman_active": true, "kinetic_energy": "Fe 48%, Ni 35%"}, {"frequency_cm-1": 156, "symmetry": "Au", "relative_intensity": null, "raman_active": false, "kinetic_energy": "Fe 45%, Ni 42%"}, {"frequency_cm-1": 156, "symmetry": "B1u (∥ c)", "relative_intensity": 6, "raman_active": false, "kinetic_energy": "Fe 51%, Ni 37%"}, {"frequency_cm-1": 159, "symmetry": "Ag", "relative_intensity": null, "raman_active": true, "kinetic_energy": "Fe 71%, O 21%"}, {"frequency_cm-1": 162, "symmetry": "B3u (∥ a)", "relative_intensity": 0, "raman_active": false, "kinetic_energy": "Ni 62%, Fe 28%"}, {"frequency_cm-1": 173, "symmetry": "B1g", "relative_intensity": null, "raman_active": true, "kinetic_energy": "Ni 56%, Fe 37%"}, {"frequency_cm-1": 173, "symmetry": "B1u (∥ c)", "relative_intensity": 0, "raman_active": false, "kinetic_energy": "Ni 85%"}, {"frequency_cm-1": 174, "symmetry": "Au", "relative_intensity": null, "raman_active": false, "kinetic_energy": "Ni 88%"}, {"frequency_cm-1": 175, "symmetry": "B2u (∥ b)", "relative_intensity": 0, "raman_active": false, "kinetic_energy": "Ni 73%, O 17%"}, {"frequency_cm-1": 179, "symmetry": "Ag", "relative_intensity": null, "raman_active": true, "kinetic_energy": "Ni 63%, O 17%, Fe 17%"}, {"frequency_cm-1": 200, "symmetry": "B3u (∥ a)", "relative_intensity": 0, "raman_active": false, "kinetic_energy": "Ni 76%"}, {"frequency_cm-1": 203, "symmetry": "B1g", "relative_intensity": null, "raman_active": true, "kinetic_energy": "Ni 62%, O 20%, Fe 17%"}, {"frequency_cm-1": 207, "symmetry": "B3u (∥ a)", "relative_intensity": 0, "raman_active": false, "kinetic_energy": "Ni 63%, O 19%, Fe 16%"}, {"frequency_cm-1": 225, "symmetry": "B3u (∥ a)", "relative_intensity": 1, "raman_active": false, "kinetic_energy": "Ni 74%"}, {"frequency_cm-1": 235, "symmetry": "B3g", "relative_intensity": null, "raman_active": true, "kinetic_energy": "O 75%, B 21%", "motion": "shifts BO₃ groups"}, {"frequency_cm-1": 242, "symmetry": "B1g", "relative_intensity": null, "raman_active": true, "kinetic_energy": "Fe 73%, O 24%"}, {"frequency_cm-1": 243, "symmetry": "B2u (∥ b)", "relative_intensity": 0, "raman_active": false, "kinetic_energy": "Ni 76%, Fe 15%"}, {"frequency_cm-1": 248, "symmetry": "B2u (∥ b)", "relative_intensity": 0, "raman_active": false, "kinetic_energy": "Ni 73%, Fe 17%"}, {"frequency_cm-1": 250, "symmetry": "Au", "relative_intensity": null, "raman_active": false, "kinetic_energy": "O 77%, B 18%", "motion": "shifts BO₃ groups"}, {"frequency_cm-1": 254, "symmetry": "B2g", "relative_intensity": null, "raman_active": true, "kinetic_energy": "O 81%", "motion": "stretches Ni–O"}, {"frequency_cm-1": 261, "symmetry": "B1u (∥ c)", "relative_intensity": 21, "raman_active": false, "kinetic_energy": "O 74%, Ni 17%", "motion": "stretches Ni–O"}, {"frequency_cm-1": 275, "symmetry": "B2g", "relative_intensity": null, "raman_active": true, "kinetic_energy": "O 92%", "motion": "turns BO₃ groups"}, {"frequency_cm-1": 277, "symmetry": "B3u (∥ a)", "relative_intensity": 0, "raman_active": false, "kinetic_energy": "Ni 49%, Fe 43%"}, {"frequency_cm-1": 279, "symmetry": "B3g", "relative_intensity": null, "raman_active": true, "kinetic_energy": "O 97%", "motion": "turns BO₃ groups"}, {"frequency_cm-1": 280, "symmetry": "B1g", "relative_intensity": null, "raman_active": true, "kinetic_energy": "Ni 46%, Fe 40%"}, {"frequency_cm-1": 287, "symmetry": "B2g", "relative_intensity": null, "raman_active": true, "kinetic_energy": "O 76%, Ni 20%", "motion": "turns BO₃ groups"}, {"frequency_cm-1": 291, "symmetry": "B1u (∥ c)", "relative_intensity": 11, "raman_active": false, "kinetic_energy": "O 74%, Ni 17%", "motion": "stretches Ni–O"}, {"frequency_cm-1": 297, "symmetry": "B2u (∥ b)", "relative_intensity": 0, "raman_active": false, "kinetic_energy": "Ni 93%"}, {"frequency_cm-1": 297, "symmetry": "Ag", "relative_intensity": null, "raman_active": true, "kinetic_energy": "Fe 41%, Ni 38%, O 21%"}, {"frequency_cm-1": 304, "symmetry": "Au", "relative_intensity": null, "raman_active": false, "kinetic_energy": "O 78%, Ni 22%", "motion": "turns BO₃ groups"}, {"frequency_cm-1": 304, "symmetry": "B3g", "relative_intensity": null, "raman_active": true, "kinetic_energy": "O 80%, Ni 19%", "motion": "turns BO₃ groups"}, {"frequency_cm-1": 308, "symmetry": "B1g", "relative_intensity": null, "raman_active": true, "kinetic_energy": "O 75%", "motion": "shifts BO₃ groups"}, {"frequency_cm-1": 308, "symmetry": "B2u (∥ b)", "relative_intensity": 0, "raman_active": false, "kinetic_energy": "O 38%, Ni 29%, Fe 27%"}, {"frequency_cm-1": 310, "symmetry": "Ag", "relative_intensity": null, "raman_active": true, "kinetic_energy": "O 67%, Ni 18%", "motion": "shifts BO₃ groups"}, {"frequency_cm-1": 312, "symmetry": "Au", "relative_intensity": null, "raman_active": false, "kinetic_energy": "O 71%, Ni 24%", "motion": "turns BO₃ groups"}, {"frequency_cm-1": 316, "symmetry": "B1u (∥ c)", "relative_intensity": 0, "raman_active": false, "kinetic_energy": "O 80%, Ni 20%", "motion": "turns BO₃ groups"}, {"frequency_cm-1": 321, "symmetry": "B2u (∥ b)", "relative_intensity": 0, "raman_active": false, "kinetic_energy": "Ni 42%, O 37%, Fe 16%", "motion": "stretches Ni–O"}, {"frequency_cm-1": 323, "symmetry": "B3u (∥ a)", "relative_intensity": 29, "raman_active": false, "kinetic_energy": "O 56%, Ni 33%", "motion": "shifts BO₃ groups"}, {"frequency_cm-1": 324, "symmetry": "Ag", "relative_intensity": null, "raman_active": true, "kinetic_energy": "O 75%", "motion": "shifts BO₃ groups"}, {"frequency_cm-1": 341, "symmetry": "B1g", "relative_intensity": null, "raman_active": true, "kinetic_energy": "O 91%", "motion": "turns BO₃ groups"}, {"frequency_cm-1": 344, "symmetry": "B3u (∥ a)", "relative_intensity": 6, "raman_active": false, "kinetic_energy": "O 66%, Ni 21%", "motion": "stretches Ni–O"}, {"frequency_cm-1": 348, "symmetry": "B2u (∥ b)", "relative_intensity": 6, "raman_active": false, "kinetic_energy": "O 79%, Ni 18%", "motion": "turns BO₃ groups"}, {"frequency_cm-1": 357, "symmetry": "B3u (∥ a)", "relative_intensity": 0, "raman_active": false, "kinetic_energy": "Ni 50%, O 25%, Fe 21%"}, {"frequency_cm-1": 363, "symmetry": "B3g", "relative_intensity": null, "raman_active": true, "kinetic_energy": "O 97%", "motion": "stretches Fe–O and Ni–O"}, {"frequency_cm-1": 366, "symmetry": "B2g", "relative_intensity": null, "raman_active": true, "kinetic_energy": "O 100%", "motion": "stretches Ni–O and Fe–O"}, {"frequency_cm-1": 371, "symmetry": "B1g", "relative_intensity": null, "raman_active": true, "kinetic_energy": "O 85%", "motion": "shifts BO₃ groups"}, {"frequency_cm-1": 374, "symmetry": "B3u (∥ a)", "relative_intensity": 0, "raman_active": false, "kinetic_energy": "O 84%", "motion": "turns BO₃ groups"}, {"frequency_cm-1": 377, "symmetry": "B2u (∥ b)", "relative_intensity": 43, "raman_active": false, "kinetic_energy": "O 69%, Fe 16%", "motion": "stretches Fe–O"}, {"frequency_cm-1": 383, "symmetry": "Ag", "relative_intensity": null, "raman_active": true, "kinetic_energy": "O 85%", "motion": "turns BO₃ groups"}, {"frequency_cm-1": 397, "symmetry": "B1u (∥ c)", "relative_intensity": 26, "raman_active": false, "kinetic_energy": "O 88%", "motion": "stretches Ni–O and Fe–O"}, {"frequency_cm-1": 397, "symmetry": "Au", "relative_intensity": null, "raman_active": false, "kinetic_energy": "O 88%", "motion": "stretches Ni–O and Fe–O"}, {"frequency_cm-1": 417, "symmetry": "B2g", "relative_intensity": null, "raman_active": true, "kinetic_energy": "O 89%", "motion": "stretches Fe–O"}, {"frequency_cm-1": 418, "symmetry": "B3g", "relative_intensity": null, "raman_active": true, "kinetic_energy": "O 90%", "motion": "stretches Fe–O"}, {"frequency_cm-1": 423, "symmetry": "B1g", "relative_intensity": null, "raman_active": true, "kinetic_energy": "O 94%", "motion": "stretches Ni–O"}, {"frequency_cm-1": 425, "symmetry": "B1u (∥ c)", "relative_intensity": 40, "raman_active": false, "kinetic_energy": "O 89%", "motion": "stretches Fe–O"}, {"frequency_cm-1": 428, "symmetry": "Au", "relative_intensity": null, "raman_active": false, "kinetic_energy": "O 91%", "motion": "stretches Fe–O"}, {"frequency_cm-1": 434, "symmetry": "Ag", "relative_intensity": null, "raman_active": true, "kinetic_energy": "O 88%", "motion": "stretches Ni–O"}, {"frequency_cm-1": 435, "symmetry": "B2u (∥ b)", "relative_intensity": 0, "raman_active": false, "kinetic_energy": "O 83%", "motion": "stretches Ni–O"}, {"frequency_cm-1": 448, "symmetry": "B3u (∥ a)", "relative_intensity": 24, "raman_active": false, "kinetic_energy": "O 78%", "motion": "stretches Ni–O and Fe–O"}, {"frequency_cm-1": 464, "symmetry": "B2u (∥ b)", "relative_intensity": 11, "raman_active": false, "kinetic_energy": "O 86%", "motion": "stretches Ni–O"}, {"frequency_cm-1": 465, "symmetry": "B3u (∥ a)", "relative_intensity": 14, "raman_active": false, "kinetic_energy": "O 83%", "motion": "stretches Ni–O"}, {"frequency_cm-1": 478, "symmetry": "Ag", "relative_intensity": null, "raman_active": true, "kinetic_energy": "O 85%", "motion": "stretches Ni–O"}, {"frequency_cm-1": 498, "symmetry": "B1g", "relative_intensity": null, "raman_active": true, "kinetic_energy": "O 75%, Fe 15%", "motion": "stretches Ni–O and Fe–O"}, {"frequency_cm-1": 522, "symmetry": "B2u (∥ b)", "relative_intensity": 7, "raman_active": false, "kinetic_energy": "O 86%", "motion": "stretches Ni–O"}, {"frequency_cm-1": 527, "symmetry": "B3u (∥ a)", "relative_intensity": 2, "raman_active": false, "kinetic_energy": "O 82%", "motion": "stretches Ni–O"}, {"frequency_cm-1": 540, "symmetry": "Ag", "relative_intensity": null, "raman_active": true, "kinetic_energy": "O 89%", "motion": "stretches Fe–O and Ni–O"}, {"frequency_cm-1": 565, "symmetry": "B1g", "relative_intensity": null, "raman_active": true, "kinetic_energy": "O 90%", "motion": "stretches Ni–O and Fe–O"}, {"frequency_cm-1": 585, "symmetry": "Ag", "relative_intensity": null, "raman_active": true, "kinetic_energy": "O 94%", "motion": "stretches Ni–O and Fe–O"}, {"frequency_cm-1": 609, "symmetry": "B2u (∥ b)", "relative_intensity": 3, "raman_active": false, "kinetic_energy": "O 92%", "motion": "stretches Ni–O"}, {"frequency_cm-1": 613, "symmetry": "B1g", "relative_intensity": null, "raman_active": true, "kinetic_energy": "O 89%", "motion": "stretches Ni–O and Fe–O"}, {"frequency_cm-1": 617, "symmetry": "B3u (∥ a)", "relative_intensity": 3, "raman_active": false, "kinetic_energy": "O 94%", "motion": "stretches Ni–O"}, {"frequency_cm-1": 631, "symmetry": "Ag", "relative_intensity": null, "raman_active": true, "kinetic_energy": "O 90%", "motion": "bends BO₃ groups"}, {"frequency_cm-1": 631, "symmetry": "B3u (∥ a)", "relative_intensity": 0, "raman_active": false, "kinetic_energy": "O 93%", "motion": "bends BO₃ groups"}, {"frequency_cm-1": 633, "symmetry": "B1g", "relative_intensity": null, "raman_active": true, "kinetic_energy": "O 92%", "motion": "bends BO₃ groups"}, {"frequency_cm-1": 640, "symmetry": "B2u (∥ b)", "relative_intensity": 0, "raman_active": false, "kinetic_energy": "O 90%", "motion": "stretches Ni–O"}, {"frequency_cm-1": 649, "symmetry": "B3u (∥ a)", "relative_intensity": 0, "raman_active": false, "kinetic_energy": "O 91%", "motion": "bends BO₃ groups"}, {"frequency_cm-1": 657, "symmetry": "B1g", "relative_intensity": null, "raman_active": true, "kinetic_energy": "O 93%", "motion": "bends BO₃ groups"}, {"frequency_cm-1": 658, "symmetry": "Ag", "relative_intensity": null, "raman_active": true, "kinetic_energy": "O 93%", "motion": "bends BO₃ groups"}, {"frequency_cm-1": 660, "symmetry": "B2u (∥ b)", "relative_intensity": 0, "raman_active": false, "kinetic_energy": "O 90%", "motion": "bends BO₃ groups"}, {"frequency_cm-1": 693, "symmetry": "B3g", "relative_intensity": null, "raman_active": true, "kinetic_energy": "B 77%, O 23%", "motion": "bends BO₃ groups"}, {"frequency_cm-1": 694, "symmetry": "Au", "relative_intensity": null, "raman_active": false, "kinetic_energy": "B 77%, O 23%", "motion": "bends BO₃ groups"}, {"frequency_cm-1": 694, "symmetry": "B2g", "relative_intensity": null, "raman_active": true, "kinetic_energy": "B 77%, O 23%", "motion": "bends BO₃ groups"}, {"frequency_cm-1": 695, "symmetry": "B1u (∥ c)", "relative_intensity": 13, "raman_active": false, "kinetic_energy": "B 76%, O 24%", "motion": "bends BO₃ groups"}, {"frequency_cm-1": 947, "symmetry": "B2u (∥ b)", "relative_intensity": 0, "raman_active": false, "kinetic_energy": "O 99%", "motion": "stretches B–O symmetrically"}, {"frequency_cm-1": 947, "symmetry": "B1g", "relative_intensity": null, "raman_active": true, "kinetic_energy": "O 99%", "motion": "stretches B–O symmetrically"}, {"frequency_cm-1": 949, "symmetry": "Ag", "relative_intensity": null, "raman_active": true, "kinetic_energy": "O 100%", "motion": "stretches B–O symmetrically"}, {"frequency_cm-1": 952, "symmetry": "B3u (∥ a)", "relative_intensity": 0, "raman_active": false, "kinetic_energy": "O 99%", "motion": "stretches B–O symmetrically"}, {"frequency_cm-1": 1220, "symmetry": "B2u (∥ b)", "relative_intensity": 100, "raman_active": false, "kinetic_energy": "B 76%, O 23%", "motion": "stretches B–O antisymmetrically"}, {"frequency_cm-1": 1234, "symmetry": "Ag", "relative_intensity": null, "raman_active": true, "kinetic_energy": "B 75%, O 24%", "motion": "stretches B–O antisymmetrically"}, {"frequency_cm-1": 1239, "symmetry": "B3u (∥ a)", "relative_intensity": 80, "raman_active": false, "kinetic_energy": "B 76%, O 24%", "motion": "stretches B–O antisymmetrically"}, {"frequency_cm-1": 1284, "symmetry": "Ag", "relative_intensity": null, "raman_active": true, "kinetic_energy": "B 73%, O 27%", "motion": "stretches B–O antisymmetrically"}, {"frequency_cm-1": 1285, "symmetry": "B3u (∥ a)", "relative_intensity": 18, "raman_active": false, "kinetic_energy": "B 73%, O 26%", "motion": "stretches B–O antisymmetrically"}, {"frequency_cm-1": 1295, "symmetry": "B2u (∥ b)", "relative_intensity": 10, "raman_active": false, "kinetic_energy": "B 73%, O 27%", "motion": "stretches B–O antisymmetrically"}, {"frequency_cm-1": 1301, "symmetry": "B1g", "relative_intensity": null, "raman_active": true, "kinetic_energy": "B 73%, O 27%", "motion": "stretches B–O antisymmetrically"}, {"frequency_cm-1": 1328, "symmetry": "B1g", "relative_intensity": null, "raman_active": true, "kinetic_energy": "B 72%, O 28%", "motion": "stretches B–O antisymmetrically"}]}, "structure": {"cell": {"a": 9.234, "b": 12.253, "c": 3.001}, "sites": [["Ni", "2a", 0, 0, 0], ["Ni", "2d", 0, 0.5, 0.5], ["Ni", "4g", -0.0004, 0.2827, 0], ["Fe", "4h", 0.2385, 0.8857, 0.5], ["B", "4h", 0.2264, 0.14, 0.5], ["O", "4g", 0.1063, 0.8558, 0], ["O", "4g", 0.1168, 0.4235, 0], ["O", "4h", 0.1247, 0.641, 0.5], ["O", "4h", 0.1513, 0.2376, 0.5], ["O", "4h", 0.1502, 0.0426, 0.5]], "relaxed_in": "r²SCAN+U (U = 2.4 eV on Ni and 2.5 eV on Fe)", "starting_structure": "a measured one from the Crystallography Open Database"}, "ground_state": {"method": "r²SCAN+U", "program": "dft", "energy_above_hull_meV_per_atom": 0, "magnetic_order": "ferrimagnetic"}, "notes_on_the_results": {"notes": ["The field's k-mesh was a little too coarse. So HSE06's response is corrected by half of the change that PBEsol+U shows from that mesh to a converged one, since HSE06's electronic permittivity changed by about that share in our tests. Uncorrected, the mean electronic permittivity is 4.37. In our tests HSE06's electronic permittivity was 5% below the measured one in MnO, and 7 to 25% below PBEsol+U's in four oxides.", "The Born charges, as means over directions and each element's atoms, are 2.11 for Ni, 3.67 for Fe, 2.36 for B and −2.05 for O. A line's dipole needn't follow from the mean Born charges, since their principal values run from 1.61 to 2.51 for Ni, from 2.88 to 4.66 for Fe, from 0.67 to 3.36 for B and from −2.91 to −1.27 for O."]}, "run_times": {"this_property": ["r²SCAN+U finite-difference Γ-point phonons with their ground state (36 atoms, 60 k-points, spin-polarised): 38 min on 16 vCPUs (AMD EPYC).", "r²SCAN+U single point with Berry-phase polarisation, 37 runs (36 atoms, 120 k-points, spin-polarised): 4.4 to 13 min each on 16 vCPUs, summing to 4.9 h.", "HSE06 single point (36 atoms, 12 k-points, spin-polarised): 50 s on 16 vCPUs (AMD EPYC).", "HSE06 DFPT permittivity and Born charges with their ground state (36 atoms, 12 k-points, spin-polarised): 50 min on 32 vCPUs (AMD EPYC).", "PBEsol+U single point (36 atoms, 28 k-points, spin-polarised): 37 s on 4 vCPUs (AMD EPYC).", "PBEsol+U single point (36 atoms, 108 k-points, spin-polarised): 27 s on 16 vCPUs (AMD EPYC).", "PBEsol+U single point with band energies, 2 runs (36 atoms, 108 k-points, spin-polarised): 27 s (bands at 16 k-points) and 42 s (bands at 66 k-points) on 16 vCPUs (AMD EPYC).", "PBEsol+U DFPT permittivity and Born charges with their ground state (36 atoms, 12 k-points, spin-polarised): 4.1 min on 16 vCPUs (AMD EPYC).", "PBEsol+U DFPT permittivity and Born charges with their ground state (36 atoms, 60 k-points, 192-point k-mesh for the field's response in a reduced basis, spin-polarised): 8.7 min on 32 vCPUs (AMD EPYC).", "Together these used 122 vCPU-hours."]}}